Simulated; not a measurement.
{"formula": "K2Ti(IO3)6", "space_group": "R-3", "property": "spin–orbit splittings at the band edges", "method": {"name": "r²SCAN with spin–orbit coupling", "program": "dft", "known_error": "In our tests on 11 semiconductors with no atom heavier than tellurium, r²SCAN's split-off energies were typically 5% under the measured ones (in Carrier and Wei, arXiv:cond-mat/0403409), while its gaps are usually too narrow, and its spin splittings have had only one test against measurement (Sakano et al., arXiv:1205.3005)."}, "notes": ["The bands, and so the gap, were made self-consistent with spin–orbit coupling, with no atom moved.", "The crystal has an inversion, which with time reversal keeps every level twofold, so no band's spins are split.", "Coordinates of k are in the reciprocal axes of the conventional cell.", "The remaining notes are on the crystal's structure and ground state.", "In a wide-gap oxide of Ti, V, Nb, Ta, Mo or W, the gap in r²SCAN is typically 0 to 15% below the measured edge of absorption, by our tests."], "structure": {"cell": {"a": 11.293, "c": 11.373}, "sites": [["K", "6c", 0, 0, 0.3243], ["Ti", "3a", 0, 0, 0], ["I", "18f", 0.0152, 0.4014, 0.7768], ["O", "18f", 0.0513, 0.5737, 0.3601], ["O", "18f", 0.0688, 0.5448, 0.1186], ["O", "18f", 0.0637, 0.1578, 0.1044]], "relaxed_in": "r²SCAN", "starting_structure": "a measured one from the Crystallography Open Database"}, "values": {"r²SCAN_gap_without_the_coupling_eV": 3.03, "r²SCAN_gap_with_the_coupling_eV": 3.01, "valence_top_at": "Γ", "conduction_bottom_at": "zone-boundary point k = (0.5, 0.5, 0)", "valence_spin_splitting_meV": 0, "valence_spin_splitting_coefficient_α_eV_Å": 0, "conduction_spin_splitting_meV": 0, "conduction_spin_splitting_coefficient_α_eV_Å": 0}, "ground_state": {"method": "r²SCAN", "program": "dft", "energy_above_hull_meV_per_atom": 0, "magnetic_order": "none"}, "notes_on_the_results": {"notes": ["Without the coupling, neither edge is a threefold level that lies clear of the other bands, so no split-off energy is given."]}, "run_times": {"this_property": ["r²SCAN+SOC single point with band energies (27 atoms, 3×3×3 k-mesh, with a search for the band edges over many further k-points): 15 s on 16 vCPUs (AMD EPYC)."]}}